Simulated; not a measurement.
{"formula": "Cs2Pb2O3", "space_group": "I2_13", "property": "effective masses", "method": {"name": "r²SCAN+rVV10 without spin–orbit coupling or phonons, as the bare bands' conductivity masses, averaged over each edge's carriers at 300 K", "program": "The DFT code and BoltzTraP2 26.3.1", "known_error": "Without spin–orbit coupling, masses in compounds of Tl, Pb, Bi, Po or At can be far off, and in our tests on two lead chalcogenides were about four times the measured ones or more."}, "notes": ["The distance to the next band is the least at one k-point, among the states within 0.1 eV of the edge.", "Spin–orbit coupling on its heavy atoms can change the masses markedly.", "The remaining notes are on the crystal's structure and ground state.", "The gap in r²SCAN+rVV10 is typically 20 to 30% too narrow, by our tests.", "With spin–orbit coupling a gap in r²SCAN+rVV10 is usually too narrow, so it needn't be nearer the real one than the gap without."], "values": {"electron_mass_mₑ": 0.67, "electron_density_of_states_mass_mₑ": 1.3, "effective_density_of_conduction_states_at_300_K_per_cm3": 3.7e+19, "conduction_bottom_at": "H", "distance_to_the_next_conduction_band_eV": 0.0, "hole_mass_mₑ": 0.43, "hole_density_of_states_mass_mₑ": 0.4, "effective_density_of_valence_states_at_300_K_per_cm3": 6.3e+18, "valence_top_at": "H", "distance_to_the_next_valence_band_eV": 1.0}, "structure": {"cell": {"a": 9.004}, "sites": [["Cs", "8a", 0.0064, 0.0064, 0.0064], ["Pb", "8a", 0.2405, 0.2405, 0.2405], ["O", "12b", 0.2588, 0, 0.25]], "relaxed_in": "r²SCAN+rVV10", "starting_structure": "a calculated one from the Materials Project"}, "ground_state": {"method": "r²SCAN+rVV10", "program": "dft", "energy_above_hull_meV_per_atom": 0, "magnetic_order": "none"}, "run_times": {"this_property": ["r²SCAN+rVV10 single point with band energies, 2 runs (14 atoms, 3×3×3 k-mesh): 7 s (bands at 1 k-point) and 20 s (bands at 18 k-points) on 4 vCPUs.", "r²SCAN+rVV10 single point with band energies, 5 runs (14 atoms, 3×3×3 k-mesh): from 10 s (bands at 81 k-points) to 39 s (bands at 168 k-points) on 16 vCPUs (Intel Xeon), summing to 1.9 min.", "BoltzTraP2, band interpolation and Boltzmann transport (14 atoms, 4 bands, 290 irreducible k-points): 7 s on 4 vCPUs (AMD EPYC).", "Together these used 33 vCPU-minutes."]}}